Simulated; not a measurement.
{"formula": "PdS2O7", "space_group": "P2_1/c", "property": "vacancy", "of": {"defect": "O vacancy", "site": ["O", "4e", 0.2516, 0.7484, 0.7057], "charge": 0}, "method": {"name": "r²SCAN supercell, relaxed in a fixed cell", "program": "dft", "known_error": "In 25 pure metals the vacancy's energy was 0.3 eV from the measured one on average and up to 1.1 eV off, and O's in twelve oxides 0.8 eV and up to 1.9; no alloy or metallic compound was checked, and of magnetic compounds only two oxides, whose O vacancies were 0.3 and 0.9 eV too high."}, "notes": ["It is in an antiferromagnetic supercell of 120 atoms that repeats every 9.6 Å.", "In the compound the chemical potential of O is at most its element's, and wherever it is lower, the vacancy costs less by as much.", "Only the neutral defect was calculated, though in a crystal with a gap a charged one may cost less.", "An element's sites are numbered in the order in which the structure lists them.", "The remaining notes are on the crystal's structure and ground state.", "r²SCAN can choose the wrong magnetic order, or give one to a crystal that really has none."], "caution": "The crystal's structure or ground state is in some doubt; see the notes after the results.", "values": {"formation_energy_with_its_atom_put_in_its_element_eV": 2.37, "the_same_with_no_atom_moved_eV": 2.68, "element_as": "O₂ molecules", "change_of_net_moment_muB": 0.0}, "structure": {"cell": {"a": 5.075, "b": 12.904, "c": 9.429, "beta": 121.2}, "sites": [["Pd", "4e", 0.1268, 0.1505, 0.3309], ["S", "4e", 0.2795, 0.6885, 0.5836], ["S", "4e", 0.3704, 0.0226, 0.6953], ["O", "4e", 0.0061, 0.1818, 0.0747], ["O", "4e", 0.1948, 0.5167, 0.2664], ["O", "4e", 0.22, 0.1091, 0.5829], ["O", "4e", 0.2516, 0.7484, 0.7057], ["O", "4e", 0.3167, 0.5676, 0.6465], ["O", "4e", 0.4461, 0.2112, 0.922], ["O", "4e", 0.4808, 0.5566, 0.1303]], "relaxed_in": "r²SCAN", "starting_structure": "a calculated one from the Materials Project"}, "ground_state": {"method": "r²SCAN", "program": "dft", "energy_above_hull_meV_per_atom": 0, "magnetic_order": "antiferromagnetic"}, "notes_on_the_results": {"notes": ["Of the sites that DFT relaxed, the cheapest is O4.", "Relaxing moves the nearest atom, S, by 0.21 Å inwards. The only distance that shortens by 0.4 Å or more, to under 3.6 Å, is Pd–S, from 3.31 to 2.85 Å.", "The crystal's gap in r²SCAN is 1.99 eV, and the vacancy leaves 1.0 empty states in it, about 1.3 eV above the valence band. Its filled levels lie in the valence band or near it, so any electrons that it frees lie that low, which doesn't rule out a deep donor.", "A learned potential (PET-OMat) gave DFT its first guesses. It also pushed the atoms around this vacancy to look for other minima, and the lowest that it reached in that way led DFT to a higher form. Also relaxed: O5, 0.02 eV higher (its largest move is O's 0.84 Å and its shortest new contact is S–S at 2.25 Å); O3, 0.03 eV higher (its largest move is O's 0.73 Å and its shortest new contact is Pd–S at 2.78 Å); O7, 0.05 eV higher (its largest move is O's 0.51 Å and its shortest new contact is Pd–S at 2.69 Å); O1, 0.06 eV higher; O6, 0.07 eV higher; O4 from a pushed guess, 0.24 eV higher; O2, 0.28 eV higher.", "The remaining notes are on the crystal's structure and ground state.", "Without a U, the gap in r²SCAN of a compound with moments on an open d shell can be several times too narrow."]}, "run_times": {"this_property": ["The learned potential PET-OMat, relaxations of a supercell with a vacancy (119 atoms, 7 defect positions): 5.3 min on 16 vCPUs (AMD EPYC).", "r²SCAN relaxation in a fixed cell, 14 runs (4 k-points, spin-polarised): from 84 s (120 atoms, 6 steps) to 2.3 min (119 atoms, 10 steps) on 16 vCPUs (AMD EPYC), summing to 26 min.", "r²SCAN single point, 16 runs (spin-polarised): from 17 s (40 atoms, 12 k-points) to 1.9 min (119 atoms, 12 k-points) on 16 vCPUs (AMD EPYC), summing to 19 min.", "Together these used 13 vCPU-hours.", "Its runs, timed or not, include those on the perfect crystal, but not any shared ones behind its element's energy."]}}